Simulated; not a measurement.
{"formula": "Zr4IrZn3", "space_group": "Pmmm", "property": "relaxed structure and formation energy", "method": {"name": "r²SCAN", "program": "dft", "known_error": "On alloys and other crystals with few anions or none in our tests, it missed measured formation enthalpies by 0.05 eV per atom and volumes by 1.5% on average. Its competing phases and elements may have used any of our builds. Put on one zero, their energies agreed within 0.13 meV per atom in nine of ten, but about one magnetic run in fifty ended in another state."}, "notes": ["A learned potential took the relaxation's first steps, and DFT finished it. No distortion of lower symmetry was looked for, except any that an order of spins or orbitals brings, so the crystal may be unstable against one.", "The values with spin–orbit coupling rest on a further run, with no atom moved. All the others leave it out.", "The hull is built from a list of measured and predicted phases of these elements, in the same method. Most of those were relaxed by a learned potential and then loosely by DFT, which in a few left the potential's cell as it was.", "In our tests the cohesive energies of 22 transition metals missed by 0.4 eV per atom on average, and a compound carries its elements' errors in proportion.", "The states at the Fermi level are averaged over about 0.1 eV.", "A label such as Zr1 counts that element's sites, in the structure's order.", "The formation energy is relative to ω-Zr (lower in r²SCAN than its usual form), fcc Ir and hcp Zn.", "Our list of phases has no other structure of this formula, so none was compared."], "values": {"formation_energy_eV_per_atom": -0.464, "energy_above_hull_meV_per_atom": 44, "cohesive_energy_eV_per_atom": 4.75, "band_gap_eV": 0.0, "states_at_fermi_level_per_eV_per_atom": 0.54, "unenhanced_sommerfeld_coefficient_mJ_per_K2_per_mol_of_atoms": 1.28, "density_g_per_cm3": 8.59, "volume_Å3_per_atom": 18.2, "magnetic_order": "none", "formation_energy_with_spin_orbit_eV_per_atom": -0.464, "band_gap_with_spin_orbit_eV": 0.0, "states_at_fermi_level_with_spin_orbit_per_eV_per_atom": 0.55, "dimensions_of_bonding": 3, "is_polar": false, "nearest_neighbours_Å": {"Zr–Ir": 2.82, "Zr–Zn": 2.83}, "neighbours": {"Zr1": "4 Ir at 2.88 Å, 4 Zn at 2.90 Å and 6 Zr (4 at 3.24 and 2 at 3.40 Å)", "Zr2": "8 Zn (4 at 2.83 and 4 at 2.88 Å) and 6 Zr (4 at 3.31 and 2 at 3.40 Å)", "Zr3": "2 Ir at 2.82 Å, 6 Zn (4 at 2.88 and 2 at 2.91 Å) and 6 Zr (2 at 3.24, 2 at 3.31 and 2 at 3.40 Å)", "Ir": "8 Zr (4 at 2.82 and 4 at 2.88 Å) and 4 Zn at 3.30 Å", "Zn1": "8 Zr (4 at 2.88 and 4 at 2.91 Å) and 4 Zn at 3.24 Å", "Zn2": "8 Zr (2 at 2.83, 4 at 2.88 and 2 at 2.90 Å), 2 Zn at 3.24 Å and 2 Ir at 3.30 Å"}, "shortest_distances_of_other_pairs_Å": {"Ir–Ir": 3.4}, "lowest_mixture_of_other_formulas": [{"formula": "ZrZn", "space_group": "Pm-3m", "share_of_atoms": 0.5, "formation_energy_eV_per_atom": -0.322, "structure_is_from": "the Materials Project"}, {"formula": "Zr2IrZn", "space_group": "P2_1/m", "share_of_atoms": 0.5, "formation_energy_eV_per_atom": -0.693, "structure_is_from": "Alexandria"}], "energy_above_that_mixture_meV_per_atom": 44}, "structure": {"cell": {"a": 3.397, "b": 4.65, "c": 9.218}, "sites": [["Zr", "1a", 0, 0, 0], ["Zr", "1c", 0, 0, 0.5], ["Zr", "2r", 0, 0.5, 0.2441], ["Ir", "1f", 0.5, 0.5, 0], ["Zn", "1h", 0.5, 0.5, 0.5], ["Zn", "2s", 0.5, 0, 0.2544]], "relaxed_in": "r²SCAN", "before_relaxation": {"source": "a calculated one from the Alexandria database", "space_group": "Pmmm", "cell": {"a": 3.606, "b": 4.535, "c": 9.034}, "sites": [["Zr", "1a", 0, 0, 0], ["Zr", "1c", 0, 0, 0.5], ["Zr", "2r", 0, 0.5, 0.244], ["Ir", "1f", 0.5, 0.5, 0], ["Zn", "1h", 0.5, 0.5, 0.5], ["Zn", "2s", 0.5, 0, 0.2519]]}}, "notes_on_the_results": {"notes": ["No lower state came from starting with parallel spins."]}, "run_times": {"relaxation_and_ground_state": ["The learned potential PET-MAD, first guess at the structure, which DFT may not use (8 atoms): 9 s on 4 vCPUs (Intel Xeon).", "r²SCAN single point, 5 runs (8 atoms): from 10 s (216 k-points, light settings) to 22 s (616 k-points) on 4 vCPUs (AMD EPYC), summing to 82 s.", "r²SCAN relaxation, 2 runs (8 atoms): 10 s (252 k-points, 6 steps) and 11 s (616 k-points, 4 steps) on 16 vCPUs (AMD EPYC).", "r²SCAN single point with band energies (8 atoms, 288 k-points, bands at 269 k-points): 11 s on 16 vCPUs (AMD EPYC).", "r²SCAN single point with density of states (8 atoms, 180 k-points, 1,440-point k-mesh for the density of states): 8 s on 16 vCPUs (AMD EPYC).", "r²SCAN+SOC single point with density of states (8 atoms, 180 k-points, 1,440-point k-mesh for the density of states): 29 s on 16 vCPUs (AMD EPYC).", "Together these used 24 vCPU-minutes."]}}